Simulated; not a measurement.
{"formula": "C12H15ClN4O3", "space_group": "P-1", "property": "refractive index and optical absorption", "method": {"name": "r²SCAN+rVV10 by independent particles, moved to HSE06's gap, without excitons, local fields, phonons or spin–orbit coupling", "program": "dft", "known_error": "In our tests on three crystals of molecules or rare-gas atoms the refractive index was 6 to 9% too high, partly because their relaxed cells are denser than the measured ones."}, "notes": ["Local fields, which are strong in a molecule or a molecular ion, would lower the index most along its bonds, and can halve the birefringence, though they hardly changed a carbonate's.", "The onsets rest on HSE06's gap, which is too narrow in such crystals, and leave out excitons, which lower a real edge and so take back much of that error, or reverse it. In our two tests, that gap lay 0.3 and 0.4 eV above the measured edge of absorption.", "Coordinates of k are in the reciprocal axes of the conventional cell."], "caution": "The crystal's structure or ground state is in some doubt; see the notes after the results.", "structure": {"cell": {"a": 6.461, "b": 8.145, "c": 12.854, "alpha": 93.67, "beta": 91.39, "gamma": 106}, "sites": [["C", "2i", 0.0753, 0.2395, 0.0417], ["C", "2i", 0.1736, 0.3031, 0.745], ["C", "2i", 0.1796, 0.2956, 0.6372], ["C", "2i", 0.2143, 0.4607, 0.8038], ["C", "2i", 0.2298, 0.4513, 0.5877], ["C", "2i", 0.26, 0.6126, 0.7561], ["C", "2i", 0.2691, 0.6105, 0.6468], ["C", "2i", 0.2788, 0.5906, 0.4289], ["C", "2i", 0.2841, 0.5692, 0.3171], ["C", "2i", 0.3167, 0.7514, 0.4851], ["C", "2i", 0.3127, 0.7605, 0.5916], ["C", "2i", 0.4006, 0.8157, 0.1016], ["H", "2i", 0.0539, 0.0521, 0.6111], ["H", "2i", 0.0561, 0.7008, 0.956], ["H", "2i", 0.0581, 0.1525, 0.1044], ["H", "2i", 0.0645, 0.1665, 0.9662], ["H", "2i", 0.1356, 0.1836, 0.7827], ["H", "2i", 0.2058, 0.33, 0.4389], ["H", "2i", 0.2115, 0.4624, 0.8882], ["H", "2i", 0.2537, 0.4398, 0.2802], ["H", "2i", 0.2876, 0.7343, 0.8009], ["H", "2i", 0.3169, 0.5576, 0.1259], ["H", "2i", 0.3457, 0.8643, 0.4416], ["H", "2i", 0.3408, 0.8833, 0.6355], ["H", "2i", 0.3914, 0.3262, 0.0325], ["H", "2i", 0.3482, 0.9927, 0.2121], ["H", "2i", 0.4565, 0.0668, 0.0934], ["O", "2i", 0.143, 0.1515, 0.5751], ["O", "2i", 0.2726, 0.3722, 0.0545], ["O", "2i", 0.4403, 0.7842, 0.0089], ["N", "2i", 0.2367, 0.4482, 0.4814], ["N", "2i", 0.3286, 0.7049, 0.2655], ["N", "2i", 0.3388, 0.6793, 0.163], ["N", "2i", 0.415, 0.972, 0.1433], ["Cl", "2i", 0.1486, 0.1258, 0.3164]], "relaxed_in": "r²SCAN+rVV10", "starting_structure": "a measured one from the Crystallography Open Database"}, "values": {"refractive_index_at_long_wavelengths": 1.92, "electronic_permittivity": 3.69, "refractive_index_at_589_nm": 2.12, "refractive_index_at_589_nm_by_polarisation": {"at 7° from a": 1.57, "at 28° from b": 1.94, "at 23° from c": 2.69}, "birefringence_at_long_wavelengths": 0.753, "birefringence_at_589_nm": 1.114, "abbe_number": null, "onset_of_direct_absorption_at_1_per_μm_eV": 2.65, "onset_above_band_gap_eV": 0.0, "onset_of_direct_absorption_at_10_per_μm_eV": 2.66, "direct_absorption_at_589_nm_per_μm": 0, "efficiency_of_an_ideal_solar_cell_0.5_μm_thick_by_direct_absorption_percent": 8.6}, "ground_state": {"method": "r²SCAN+rVV10", "program": "dft", "energy_above_hull_meV_per_atom": 206, "magnetic_order": "none"}, "notes_on_the_results": {"notes": ["Every transition is moved up by 0.67 eV, which makes the least direct gap 2.65 eV, as in HSE06. That is also its band gap.", "The transition across r²SCAN+rVV10's least direct gap, at the zone-boundary point k = (0, 0.5, 0), is weak: its Kane energy 2|p|²/m is 0.56 eV, as a mean over polarisations. That is summed over the 2 transitions within about 0.03 eV of the lowest. The first transition at that point whose mean Kane energy is 1 eV or more lies 0.46 eV higher. But absorption is strong just above that gap, so the transition across the least direct gap doesn't describe the edge.", "Some polarisation reaches 1 per μm at 2.65 eV, and at 3.10 eV all of them do, a spread of 0.44 eV. The first polarisation lies at 39° from c and the last nearly perpendicular to the bc plane, 86° apart. In between, the strongest absorption falls back to 0.10 per μm, at 2.94 eV.", "Up to 10 eV, the mean ε₂, smoothed by 0.1 eV, has peaks of 6.0 at 3.2 eV, 2.0 at 5.5 eV, 1.6 at 6.3 eV and 1.4 at 8.0 eV.", "The mean index rises by 0.3709 from 656 to 486 nm, for an Abbe number of 3.0, which doesn't count, since the crystal absorbs at or near those wavelengths.", "Sunlight (AM1.5G) offers 4.5 mA/cm² above the band gap of 2.65 eV, of which a film 500 nm thick on a mirror, with no reflection at its front, absorbs 4.0. With only the radiative loss of a perfect absorber with that gap, a film's efficiency would be 8.6%.", "The remaining notes are on the crystal's structure and ground state.", "In our tests on crystals of molecules, so narrow a gap in r²SCAN+rVV10 was typically 25 to 40% narrower than HSE06's, which may itself be too narrow."]}, "run_times": {"this_property": ["HSE06 single point with band energies (70 atoms, 18 k-points, bands at 7 k-points): 69 s on 32 vCPUs (Intel Xeon).", "r²SCAN+rVV10 single point with independent-particle optics (70 atoms, 30 k-points, 270 bands, k·p interpolation between the k-points): 28 s on 16 vCPUs (AMD EPYC).", "r²SCAN+rVV10 single point with independent-particle optics (70 atoms, 30 k-points, 1 k-point for the optics, 89 empty bands): 47 s on 16 vCPUs (Intel Xeon).", "Together these used 57 vCPU-minutes."]}}